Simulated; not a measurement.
{"formula": "Ba2NiPt3Sn4", "space_group": "P-4m2", "property": "relaxed structure and formation energy", "method": {"name": "r²SCAN", "program": "our DFT code", "known_error": "On alloys and other crystals with few anions or none in our tests, it missed measured formation enthalpies by 0.05 eV per atom and volumes by 1.5% on average. Its competing phases and elements may have used any of our builds. Put on one zero, their energies agreed within 0.13 meV per atom in nine of ten, but about one magnetic run in fifty ended in another state."}, "notes": ["A learned potential took the relaxation's first steps, and DFT finished it. No distortion of lower symmetry was looked for, except any that an order of spins or orbitals brings, so the crystal may be unstable against one.", "The values with spin–orbit coupling rest on a further run, with no atom moved. All the others leave it out. In our tests on six compounds, our DFT code and VASP differed by 0.01 eV per atom on average in the coupling's effect on the formation energy.", "The hull is built from a list of measured and predicted phases of these elements, in the same method. Most of those were relaxed by a learned potential and then loosely by DFT, which in a few left the potential's cell as it was.", "In our tests the cohesive energies of 22 transition metals missed by 0.4 eV per atom on average, and a compound carries its elements' errors in proportion.", "The states at the Fermi level are averaged over about 0.1 eV.", "A label such as Pt1 counts that element's sites, in the structure's order.", "Our list of phases has no other structure of this formula, so none was compared.", "r²SCAN puts grey tin, the reference for Sn, about 0.1 eV per atom too far below white tin, the metal (against the real difference in Mehl et al., arXiv:2010.07168). So a metal's formation energy can be about 0.1 eV too high for each Sn atom, as our fit to measured intermetallics also finds, with a wide scatter. That changes its energy above the hull only where elemental Sn is a competing phase."], "structure": {"cell": {"a": 4.729, "c": 10.661}, "sites": [["Ba", "2g", 0, 0.5, 0.2444], ["Ni", "1a", 0, 0, 0], ["Pt", "1b", 0.5, 0.5, 0], ["Pt", "2g", 0, 0.5, 0.6274], ["Sn", "1c", 0.5, 0.5, 0.5], ["Sn", "1d", 0, 0, 0.5], ["Sn", "2g", 0, 0.5, 0.8852]], "relaxed_in": "r²SCAN", "before_relaxation": {"source": "a calculated one from the Alexandria database", "space_group": "P-4m2", "cell": {"a": 4.762, "c": 10.816}, "sites": [["Ba", "2g", 0, 0.5, 0.2442], ["Ni", "1a", 0, 0, 0], ["Pt", "1b", 0.5, 0.5, 0], ["Pt", "2g", 0, 0.5, 0.6293], ["Sn", "1c", 0.5, 0.5, 0.5], ["Sn", "1d", 0, 0, 0.5], ["Sn", "2g", 0, 0.5, 0.8851]]}}, "values": {"formation_energy_eV_per_atom": -0.74, "energy_above_hull_meV_per_atom": 32, "cohesive_energy_eV_per_atom": 4.62, "band_gap_eV": 0.0, "states_at_fermi_level_per_eV_per_atom": 0.53, "unenhanced_sommerfeld_coefficient_mJ_per_K2_per_mol_of_atoms": 1.25, "density_g_per_cm3": 9.71, "volume_Å3_per_atom": 23.84, "magnetic_order": "none", "formation_energy_with_spin_orbit_eV_per_atom": -0.719, "band_gap_with_spin_orbit_eV": 0.0, "states_at_fermi_level_with_spin_orbit_per_eV_per_atom": 0.53, "dimensions_of_bonding": 3, "is_polar": false, "nearest_neighbours_Å": {"Ni–Sn": 2.66, "Pt–Sn": 2.66, "Ba–Ni": 3.52}, "neighbours": {"Ba": "2 Ni at 3.52 Å, 6 Pt (2 at 3.52 and 4 at 3.61 Å) and 9 Sn (4 at 3.61, 4 at 3.62 and 1 at 3.83 Å)", "Ni": "4 Sn at 2.66 Å, 4 Pt at 3.34 Å and 4 Ba at 3.52 Å", "Pt1": "4 Sn at 2.66 Å, 4 Ni at 3.34 Å and 4 Ba at 3.52 Å", "Pt2": "5 Sn (4 at 2.73 and 1 at 2.75 Å) and 4 Ba at 3.61 Å", "Sn1 and Sn2": "4 Pt at 2.73 Å, 4 Sn at 3.34 Å and 4 Ba at 3.61 Å", "Sn3": "2 Ni at 2.66 Å, 3 Pt (2 at 2.66 and 1 at 2.75 Å) and 5 Ba (4 at 3.62 and 1 at 3.83 Å)"}, "lowest_mixture_of_other_formulas": [{"formula": "BaPt2Sn2", "space_group": "P2_1/m", "share_of_atoms": 0.5, "formation_energy_eV_per_atom": -0.869, "structure_is_from": "OQMD"}, {"formula": "BaPtSn", "space_group": "P2_13", "share_of_atoms": 0.25, "formation_energy_eV_per_atom": -0.963, "structure_is_by_analogy": true}, {"formula": "Ni3Sn2", "space_group": "Pnma", "share_of_atoms": 0.167, "formation_energy_eV_per_atom": -0.215, "structure_is_from": "the Materials Project"}, {"formula": "BaPtSn3", "space_group": "I4mm", "share_of_atoms": 0.083, "formation_energy_eV_per_atom": -0.734, "structure_is_from": "the Materials Project"}], "energy_above_that_mixture_meV_per_atom": 32}, "notes_on_the_results": {"notes": ["The formation energy is relative to bcc Ba, ferromagnetic fcc Ni, fcc Pt and grey Sn.", "No lower state came from starting with parallel or opposed spins."]}, "run_times": {"relaxation_and_ground_state": ["The learned potential PET-OMat, first guess at the structure, which DFT may not use (10 atoms): 15 s on 4 vCPUs (Intel Xeon).", "Our DFT code, r²SCAN single point, 8 runs: from 12 s (10 atoms, 128 k-points, light settings) to 59 s (20 atoms, 64 k-points, spin-polarised, light settings) on 4 vCPUs (AMD EPYC), summing to 3.9 min.", "Our DFT code, r²SCAN single point (20 atoms, 64 k-points, spin-polarised, light settings): 31 s on 16 vCPUs (AMD EPYC).", "Our DFT code, r²SCAN relaxation (10 atoms, 192 k-points, 5 steps): 13 s on 16 vCPUs (AMD EPYC).", "Our DFT code, r²SCAN single point with band energies (10 atoms, 196 k-points, bands at 121 k-points): 19 s on 16 vCPUs (AMD EPYC).", "Our DFT code, r²SCAN single point with density of states (10 atoms, 72 k-points, 576-point k-mesh for the density of states): 30 s on 4 vCPUs (AMD EPYC).", "Our DFT code, r²SCAN+SOC single point with density of states (10 atoms, 72 k-points, 576-point k-mesh for the density of states): 46 s on 16 vCPUs (AMD EPYC).", "Together these used 48 vCPU-minutes."]}}